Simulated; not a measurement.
{"formula": "V3Al", "space_group": "Pm-3n", "property": "a calculation that gave no result", "of": {"calculation": "a slab", "settings": {"faces": 3, "most_electrons": 2100, "hybrid_electrons": 1200, "states": true, "thickness": 12, "hybrid": false}, "face": "(1 1 0)", "cut": "3 of 3"}, "method": {"name": "a slab, for the crystal as relaxed in r²SCAN", "program": "dft"}, "notes": ["The remaining notes are on the crystal's structure and ground state.", "A real form can lie above another if it is made at high pressure or temperature. DFT can also misrank two forms, as r²SCAN puts rutile above anatase, and hcp Co above bcc.", "r²SCAN can give a metal moments that are too large, or that the real one lacks, and can choose the wrong order."], "caution": "The crystal's structure or ground state is in some doubt; see the notes after the results.", "structure": {"cell": {"a": 4.843}, "sites": [["V", "6c", 0.25, 0, 0.5], ["Al", "2a", 0, 0, 0]], "relaxed_in": "r²SCAN", "starting_structure": "a calculated one from the Materials Project"}, "ground_state": {"method": "r²SCAN", "program": "dft", "energy_above_hull_meV_per_atom": 96, "magnetic_order": "antiferromagnetic"}, "notes_on_the_results": {"notes": ["The slab of (1 1 0) gave no values. A run needed more time or memory than it was given.", "The remaining notes are on the crystal's structure and ground state.", "The crystal lies 96 meV per atom above another structure of this formula, one from our own calculations in space group Fm-3m.", "In its magnetic order, a distortion strains the crystal by up to 0.9% and shifts atoms by up to 0.06 Å, which is averaged out in the structure that is given."]}, "run_times": {"this_calculation": ["The learned potential PET-OMat, first guess at the structure, which DFT may not use (8 atoms): 7 s on 4 vCPUs (Intel Xeon).", "The learned potential PET-OMat, screening and relaxations of candidate slabs, 3 runs (at most 96 atoms): from 50 s (1 face) to 1.8 min (8 faces) on 16 vCPUs (Intel Xeon), summing to 3.5 min.", "r²SCAN relaxation in a fixed cell, 4 runs (spin-polarised, cell with vacuum): from 16 min (24 atoms, 64 k-points, 12 steps) to 79 min (48 atoms, 24 k-points, 8 steps) on 16 vCPUs, summing to 3.6 h.", "r²SCAN relaxation in a fixed cell (64 atoms, 24 k-points, spin-polarised, cell with vacuum, 8 steps): 3.5 h on 32 vCPUs (AMD EPYC).", "r²SCAN single point, 10 runs (spin-polarised): from 3.6 min (8 atoms, 2,016 k-points) to 54 min (48 atoms, 48 k-points, cell with vacuum) on 16 vCPUs (AMD EPYC), summing to 2.7 h.", "r²SCAN relaxation in a fixed cell, with its SCF unconverged, 4 runs (spin-polarised, cell with vacuum): from 58 min (48 atoms, 25 k-points) to 2.5 h (64 atoms, 24 k-points) on 16 vCPUs (AMD EPYC), summing to 6.8 h.", "r²SCAN relaxation in a fixed cell, unfinished (48 atoms, 25 k-points, spin-polarised, cell with vacuum): 5.0 h on 32 vCPUs (AMD EPYC).", "r²SCAN relaxation in a fixed cell, out of memory (64 atoms, 24 k-points, spin-polarised, cell with vacuum): 5 s on 32 vCPUs (AMD EPYC).", "Together these used 483 vCPU-hours."]}}